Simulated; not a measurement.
{"formula": "BaSr3Pd", "space_group": "I4mm", "property": "one free layer's structure and bands, and the energy to peel it off the crystal", "method": {"name": "r²SCAN+rVV10", "program": "dft", "known_error": "In our tests its exfoliation energies lay within the wide scatter of measurements for three crystals and 35% under the one measurement for a fourth, and of gapless layers only graphene has been compared, whose work function it put 0.3 eV too low."}, "notes": ["Those differ slightly, which adds to the error of any difference between the runs, and can by itself fail a check.", "Energies are for each Å² that the layer has in the crystal.", "The layer is polar, so its work functions are for its lower face and then its upper one, by the heights in its structure.", "The layer's values leave out spin–orbit coupling.", "The layer was relaxed with about 14 Å of vacuum between its images, keeping its symmetry, and wasn't tested for distortions or unstable vibrations. Its cell is converged to about 0.3% by its stress, with any steps made between relaxations in fixed cells.", "The space group and the ground state are the bulk crystal's, as are the sizes of the errors in the later notes, though their warnings about the method hold for the layer too."], "caution": "Some of these results are doubtful; see the notes after them.", "values": {"exfoliation_energy_meV_per_Å2": 60.1, "exfoliation_energy_meV_per_atom": 449, "layer_band_gap_eV": 0.0, "layer_work_function_eV": [2.33, 2.52], "layer_step_in_vacuum_level_eV": 0.18, "layer_magnetic_order": "none", "layer_thickness_between_outermost_nuclei_Å": 6.07, "layer_strain_when_freed_percent": -3.2, "layer_spacing_in_the_crystal_Å": 6.27, "shortest_contact_between_layers_Å": 4.33}, "structure": {"free_layer": {"layer_group_in_its_standard_setting": "p4mm", "cell": {"a": 5.914, "b": 5.914, "gamma": 90.0}, "columns": ["element", "x", "y", "height_Å"], "atoms": [["Ba", 0.0, 0.0, -3.034], ["Sr", 0.0, 0.5, 0.099], ["Sr", 0.5, 0.0, 0.099], ["Sr", 0.0, 0.0, 3.034], ["Pd", 0.0, 0.0, 0.046]], "relaxed_in": "r²SCAN+rVV10"}, "bulk_crystal": {"cell": {"a": 6.112, "c": 12.534}, "sites": [["Ba", "2a", 0, 0, 0], ["Sr", "2a", 0, 0, 0.4825], ["Sr", "4b", 0, 0.5, 0.2413], ["Pd", "2a", 0, 0, 0.2442]], "relaxed_in": "r²SCAN+rVV10", "starting_structure": "a calculated one from the Open Quantum Materials Database"}}, "ground_state": {"method": "r²SCAN+rVV10", "program": "dft", "energy_above_hull_meV_per_atom": 5, "magnetic_order": "none"}, "notes_on_the_results": {"notes": ["The layer's bands touch or nearly do, so in this method any gap is under 0.05 eV.", "The shortest contact between the crystal's layers is Ba–Sr, which may be partly a chemical bond, unlike those in the van der Waals crystals of our tests."]}, "run_times": {"this_property": ["r²SCAN+rVV10 single point (5 atoms, 891 k-points): 75 s on 4 vCPUs (AMD EPYC).", "r²SCAN+rVV10 single point (5 atoms, 891 k-points): 38 s on 16 vCPUs (AMD EPYC).", "r²SCAN+rVV10 single point, 4 runs (5 atoms, cell with vacuum): from 30 s (100 k-points) to 3.4 min (81 k-points, spin-polarised) on 4 vCPUs (AMD EPYC), summing to 6.3 min.", "r²SCAN+rVV10 relaxation in a fixed cell, 4 runs (5 atoms, 81 k-points, cell with vacuum): from 42 s (4 steps) to 61 s (5 steps) on 16 vCPUs (AMD EPYC), summing to 3.4 min.", "r²SCAN+rVV10 single point with band energies (5 atoms, 100 k-points, bands at 44 k-points, cell with vacuum): 32 s on 16 vCPUs (AMD EPYC).", "Together these used 1.7 vCPU-hours."]}}